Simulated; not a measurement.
{"formula": "Cs6K3GaSb4", "space_group": "P6_3/mmc", "property": "Bader charges", "method": {"name": "r²SCAN+rVV10, with Bader's analysis of the density", "program": "our DFT code", "known_error": "In our tests on over 100 crystals, our DFT code's and VASP's mean charges of an element differed by 0.01 e in the median, and by about 0.3 e at most, in perchlorates, where our DFT code's match a calculation with all the electrons."}, "notes": ["Sites are numbered by element in the order of the structure's list, and are given only where an element's atoms differ by 0.05 e or more.", "A Bader charge is not an oxidation state: in a salt it's usually smaller, and in an alloy it also counts how the atoms share the space.", "Our own script averages the atoms' charges, and gives any maximum of the density on a bond between two like atoms of a non-metal or metalloid to those atoms.", "The values leave out spin–orbit coupling.", "The remaining notes are on the crystal's structure and ground state.", "Without spin–orbit coupling, a narrow gap in r²SCAN+rVV10 of a compound of Sb, Te, Hg or Tl can be too wide as well as too narrow."], "values": {"mean_charges_e": {"Cs": 0.66, "K": 0.72, "Ga": 0.1, "Sb": -1.55}, "charges_of_unlike_sites_e": {"Sb1": -1.95, "Sb2": -1.42}, "mean_basin_volumes_Å3": {"Cs": 41.5, "K": 24.1, "Ga": 25.1, "Sb": 60.8}}, "structure": {"cell": {"a": 10.93, "c": 11.45}, "sites": [["Cs", "12k", 0.2098, 0.4196, 0.5406], ["K", "6h", 0.1191, 0.2382, 0.25], ["Ga", "2c", "1/3", "2/3", 0.25], ["Sb", "2a", 0, 0, 0], ["Sb", "6h", 0.4731, 0.9462, 0.25]], "relaxed_in": "r²SCAN+rVV10", "starting_structure": "a measured one from the Crystallography Open Database"}, "ground_state": {"method": "r²SCAN+rVV10", "program": "our DFT code", "energy_above_hull_meV_per_atom": 0, "magnetic_order": "none"}, "run_times": {"this_property": ["Our DFT code, r²SCAN+rVV10 single point with Bader charges (28 atoms, 4×4×4 k-mesh): 34 s on 16 vCPUs (AMD EPYC)."]}}